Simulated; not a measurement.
{"formula": "ZnGeP2", "space_group": "I-42d", "property": "how the gap and the moments change with volume and pressure", "method": {"name": "a calculation under pressure, starting from the crystal as relaxed in revPBE", "program": "our DFT code", "run_in": "revPBE", "as_run": ["Our DFT code calculated the response to pressure, in revPBE."], "in_general": "The crystal is held at 2% less and more volume, or 1% if its gap is narrow, with its shape and atoms relaxed, in the ground state's own method and magnetic order. The gap is that method's own, and not a hybrid's. No slope counts where the two sides differ widely, as when another band edge or spin state takes over. Our DFT code or VASP gives each cell's forces, stress, moments and levels. Our DFT code relaxes the atoms, and our own scripts do so for VASP, whose stress they correct for its cutoff. They also choose the cells and take differences."}, "notes": ["These calculations were built for searches that have targets. A number that is said to meet or count for no target, or not to be judged, is one that we don't rely on."], "values": {"gap's_slope_with_the_logarithm_of_the_volume_in_eV": null, "gap's_slope_with_pressure_in_meV_per_GPa": null, "least_direct_gap's_slope_with_the_logarithm_of_the_volume_in_eV": -6.69, "growth_of_the_moments_for_1%_more_volume_in_%": null, "bulk_modulus_under_hydrostatic_pressure_in_GPa": 70}, "structure": {"cell": {"a": 5.539, "c": 10.909}, "sites": [["Zn", "4a", 0, 0, 0], ["Ge", "4b", 0, 0, 0.5], ["P", "8d", 0.2544, 0.25, 0.125]], "relaxed_in": "revPBE", "starting_structure": "a measured one from the Crystallography Open Database"}, "notes_on_the_results": {"notes": ["Our DFT code calculated the response to pressure, in revPBE.", "Under pressure: with 2% less and more volume (steps of 0.02 in ln V), and the shape and atoms relaxed, the pressure changes by +1.46 and −1.33 GPa, which is a bulk modulus of 69.8 GPa. Each 1% of volume changes a by 0.34% and c by 0.32%.", "The revPBE gap changes by +87 meV when squeezed and by −132 meV when stretched. Those make no single slope, as the bottom of the conduction bands moves to another k-point when squeezed. The squeezed side alone gives a dE/d ln V of −4.37 eV and the stretched side −6.61, and neither counts for a target.", "The least direct gap changes by +135 meV when squeezed and by −132 meV when stretched, so its dE/d ln V is −6.69 eV and its dE/dP is 95.8 meV per GPa."]}, "run_times": {"this_calculation": ["Our DFT code, revPBE relaxation in a fixed cell, 5 runs (8 atoms, 245 k-points): from 5 s to 16 s (both of those: 1 step) on 4 vCPUs (Intel Xeon), summing to 57 s.", "Our DFT code, revPBE single point with band energies, 3 runs (8 atoms, bands at 40 k-points): from 14 s (75 k-points) to 37 s (147 k-points) on 4 vCPUs (Intel Xeon), summing to 83 s.", "Together these used 9.3 vCPU-minutes."]}}